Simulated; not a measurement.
{"formula": "Na2Co(HPO3)2", "space_group": "P2_12_12_1", "property": "orbital make-up of the electronic states", "method": {"name": "r²SCAN+U (U = 2.3 eV on Co), with Löwdin's projections of the states", "program": "our DFT code", "known_error": "In our tests on eleven compounds of Cr to Ni, VASP's U, which acts on other orbitals than our DFT code's, gave the d states 1 to 9 points more of the valence edge, in one made the lowest empty state another band's, and moved the d states' centre up by up to 0.4 eV and the anion's p down by up to 0.6 in the five where those were compared, while another choice of orbitals often changes a share by 10 to 60% of itself."}, "notes": ["Our DFT code projects the states on free atoms' orbitals, made orthogonal by Löwdin's method, and our own script averages over energy, so counts and shares are approximate.", "A shell's centre is the mean energy of the middle 80% of its filled states, over all its element's atoms, and its marks are the means around their 10% and 90% points. Its count includes its share of the bonds, so a formally empty shell has one too.", "What a shell has below the lowest energy that is counted, as in the 2s bands of N, O and F, is left out, so its count can be short.", "Energies are from the valence-band top, and states are counted down to −12 eV. A shell may have gaps between its marks, so its centre is a mean and needn't be a level. Weight in a distant band can pull a mark far out, and the centre too.", "The U lowers the filled states of the shell that it acts on and raises the empty ones, so these figures depend on its size.", "The shares of the highest filled and the lowest empty state are means over any states that are degenerate with them. Those within 0.3 eV can differ, since a flatter band nearby can outweigh that state.", "The rest of the states lies in shells that aren't named, such as most elements' outer s, or in no orbital, as between the atoms. Most metals' empty p shells aren't projected on, so their neighbours' counts and shares take in part of that weight.", "The remaining notes are on the crystal's structure and ground state.", "In our tests on oxides, the gap in r²SCAN with a U missed measured ones by 0.5 eV on average, and was about as often too wide as too narrow.", "r²SCAN+U can choose the wrong magnetic order, or give one to a crystal that really has none.", "With a U, an order of the d orbitals can distort a crystal far more than it really does."], "caution": "The crystal's structure or ground state is in some doubt; see the notes after the results.", "structure": {"cell": {"a": 5.398, "b": 9.114, "c": 12.054}, "sites": [["Na", "4a", 0.2294, 0.0252, 0.4043], ["Na", "4a", 0.2472, 0.4236, 0.2815], ["Co", "4a", 0.2452, 0.1152, 0.1616], ["H", "4a", 0.2408, 0.753, 0.4213], ["H", "4a", 0.2491, 0.7626, 0.0676], ["P", "4a", 0.2348, 0.2501, 0.6838], ["P", "4a", 0.2454, 0.6237, 0.4839], ["O", "4a", 0.0088, 0.5392, 0.4559], ["O", "4a", 0.0178, 0.8203, 0.7943], ["O", "4a", 0.0271, 0.4624, 0.9451], ["O", "4a", 0.0477, 0.6529, 0.2183], ["O", "4a", 0.2403, 0.3305, 0.1055], ["O", "4a", 0.2467, 0.9044, 0.2323]], "relaxed_in": "r²SCAN+U (U = 2.3 eV on Co)", "starting_structure": "a measured one from the Crystallography Open Database"}, "values": {"filled_shells": {"Co 3d": {"electrons_per_atom": 7.2, "centre_eV": -2.19, "lower_mark_eV": -5.1, "upper_mark_eV": -0.1}, "H 1s": {"electrons_per_atom": 1.1, "centre_eV": -4.53, "lower_mark_eV": -8.8, "upper_mark_eV": -1.4}, "P 3p": {"electrons_per_atom": 1.5, "centre_eV": -5.8, "lower_mark_eV": -7.9, "upper_mark_eV": -3.3}, "O 2p": {"electrons_per_atom": 5.1, "centre_eV": -3.21, "lower_mark_eV": -6.5, "upper_mark_eV": -1.0}}, "shares_within_0.3_eV_of_the_valence_band_top_percent": {"Co 3d": 76, "O 2p": 21, "H 1s": 1, "the rest": 1}, "shares_within_0.3_eV_of_the_conduction_band_bottom_percent": {"Co 3d": 95, "O 2p": 3, "P 3p": 1, "the rest": 1}, "shares_of_the_highest_filled_state_percent": {"Co 3d": 71, "O 2p": 27, "the rest": 1}, "shares_of_the_lowest_empty_state_percent": {"Co 3d": 96, "O 2p": 2, "P 3p": 1, "the rest": 1}}, "ground_state": {"method": "r²SCAN+U", "program": "our DFT code", "energy_above_hull_meV_per_atom": 12, "magnetic_order": "antiferromagnetic"}, "notes_on_the_results": {"notes": ["The remaining notes are on the crystal's structure and ground state.", "The crystal's relaxation began in space group Pnma with 52 atoms in the primitive cell, and didn't keep that symmetry.", "The lowest calculated mixture of competing phases rests on the fitted energy of Co, with which that metal's compounds are usually off by 0.1 eV for each of its atoms, and seldom by over 0.3. Alloys and other metal-rich compounds of Co are left out in r²SCAN+U, and one of them might lower the mixture.", "The electrons with a U may settle in several states, and this is the lowest that a search found in this cell."]}, "run_times": {"this_property": ["Our DFT code, r²SCAN+U single point with density of states (52 atoms, 45 k-points, 330-point k-mesh for the density of states, spin-polarised): 11 min on 16 vCPUs (AMD EPYC)."]}}